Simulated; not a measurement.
{"formula": "Ba(ClO4)2·3H2O", "space_group": "P6_3/m", "property": "orbital make-up of the electronic states", "method": {"name": "r²SCAN, with Löwdin's projections of the states", "program": "our DFT code", "known_error": "In our tests on 61 crystals, our DFT code and VASP agreed within 0.05 eV on a centre and 1 point on a share nine times in ten, but another choice of orbitals often changes a share by 10 to 60% of itself, and typically moves a centre by 0.1 eV, or by 0.3 for an early metal's d and 0.7 for a metal's p."}, "notes": ["Our DFT code projects the states on free atoms' orbitals, made orthogonal by Löwdin's method, and our own script averages over energy, so counts and shares are approximate.", "A shell's centre is the mean energy of the middle 80% of its filled states, over all its element's atoms, and its marks are the means around their 10% and 90% points. Its count includes its share of the bonds, so a formally empty shell has one too.", "What a shell has below the lowest energy that is counted, as in the 2s bands of N, O and F, is left out, so its count can be short.", "Energies are from the valence-band top, and states are counted down to −12 eV, or −17 for Ba 5p. A shell may have gaps between its marks, so its centre is a mean and needn't be a level. Weight in a distant band can pull a mark far out, and the centre too.", "The shares of the highest filled and the lowest empty state are means over any states that are degenerate with them. Those within 0.3 eV can differ, since a flatter band nearby can outweigh that state.", "The empty d shell of Ba is projected on for the shares, and not for the counts.", "The d shell of Ba is wide enough to take in part of the neighbours' states, so its weight in the filled states can be too high.", "These states are calculated without spin–orbit coupling, which would split Ba 5p.", "The remaining notes are on the crystal's structure and ground state.", "The gap in r²SCAN is typically 20 to 30% too narrow, by our tests."], "caution": "Some of these results are doubtful; see the notes after them.", "values": {"filled_shells": {"Ba 5p": {"electrons_per_atom": 6.0, "centre_eV": -9.81, "lower_mark_eV": -10.3, "upper_mark_eV": -8.8}, "H 1s": {"electrons_per_atom": 0.3, "centre_eV": -6.27, "lower_mark_eV": -7.8, "upper_mark_eV": -3.4}, "Cl 3p": {"electrons_per_atom": 1.4, "centre_eV": -7.12, "lower_mark_eV": -7.6, "upper_mark_eV": -5.3}, "O 2p": {"electrons_per_atom": 4.8, "centre_eV": -2.78, "lower_mark_eV": -7.2, "upper_mark_eV": -0.2}}, "shares_within_0.3_eV_of_the_valence_band_top_percent": {"O 2p": 99, "the rest": 1}, "shares_within_0.3_eV_of_the_conduction_band_bottom_percent": {"H 1s": 19, "O 2p": 14, "Ba 5d": 1, "Cl 3p": 1, "the rest": 65}, "shares_of_the_highest_filled_state_percent": {"O 2p": 99, "the rest": 1}, "shares_of_the_lowest_empty_state_percent": {"H 1s": 18, "O 2p": 12, "Ba 5d": 1, "the rest": 68}}, "structure": {"cell": {"a": 7.257, "c": 9.651}, "sites": [["Ba", "2b", 0, 0, 0], ["H", "6h", 0.0427, 0.3108, 0.25], ["H", "6h", 0.3991, 0.2004, 0.25], ["Cl", "4f", "1/3", "2/3", 0.0329], ["O", "4f", "1/3", "2/3", 0.6167], ["O", "6h", 0.2541, 0.0831, 0.25], ["O", "12i", 0.1762, 0.718, 0.0833]], "relaxed_in": "r²SCAN", "starting_structure": "a measured one from the Crystallography Open Database"}, "ground_state": {"method": "r²SCAN", "program": "our DFT code", "energy_above_hull_meV_per_atom": 47, "magnetic_order": "none"}, "notes_on_the_results": {"notes": ["The highest energy at which Ba 5p holds most of the states is −9.26 eV, and the next band begins 1.45 eV above that.", "The rest of the states lies in shells that aren't named, such as most elements' outer s, or in no orbital, as between the atoms. At the conduction-band bottom it is so large that the named shells are a poor description. Most metals' empty p shells aren't projected on, so their neighbours' counts and shares take in part of that weight."]}, "run_times": {"this_property": ["Our DFT code, r²SCAN single point with density of states, 2 runs (40 atoms, 48 k-points, 486-point k-mesh for the density of states): 29 to 32 s each on 16 vCPUs (AMD EPYC).", "Of these, the runs added for the analysis of the shells (methods run: r²SCAN) used 7.7 vCPU-minutes.", "Of these, the runs added for the analysis of the band edges (methods run: r²SCAN) used 8.5 vCPU-minutes.", "A calculation may also rest on runs that weren't added for it."]}}